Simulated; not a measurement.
{"material": "amorphous Si₈₁La₁₉ oxide", "family": "silicate glasses and oxynitrides", "design": {"base": "Si", "second": "La", "second_percent": 19, "third": null, "third_percent": 0, "fourth": null, "fourth_percent": 0, "nitrogen": 0}, "nominal_atomic_percent": {"La": 6.54, "O": 65.58, "Si": 27.88}, "method": "One cell of this glass, which learned potentials quenched from the melt and DFT then relaxed. One cell's values scatter about the glass's. Springs kept the hot anions from pairing. So fast a quench leaves more disorder than a real glass has, and the composition may really crystallise or unmix. VASP then calculated the cells in r²SCAN+rVV10 at one k-point, without spin. A cell counts as relaxed if no force is over 0.15 eV/Å. A learned potential proposes how the ions follow a strain or a field, and directions in which it slides are pinned. That can leave one cell's modulus a fifth too high. The moduli are Voigt's averages, an upper bound. Neighbours are counted within 1.32 times the cation's usual distance to its three nearest anions, and their means are over the cations. The mean bond length averages each kind of bond's median. The formation energy is from the elements' crystals and molecules, whose runs had their own cutoff and k-meshes, with no correction. The electrons' responses are plain r²SCAN's. The spectrum is of independent electrons on a finer mesh, with the empty bands raised by HSE06's shift. Tauc's line is fitted where α is 30,000 to 200,000 per cm, and no gap is given where it ends well below the cells' lowest transitions. The index is at 633 nm, from ε∞ in a finite field, with that spectrum's dispersion.", "check_against_measurements": {"summary": "Against measurements on dense films and bulk glasses of oxides and oxynitrides, this method's mean error, and its root-mean-square error in a change, were: density 1% low and 5% (45 cases); Young's modulus 18% low and 21% (29 cases); index 1% high and 3% (34 cases); dielectric constant κ 3% low and 37% (76 cases); Tauc gap 13% low and 23% (31 cases, and 1 with no value). Over amorphous materials of all sorts, they were 1% high and 2% for 50 bond lengths, and 1% high and 13% for 53 coordination numbers. No formation energy or thermal conductivity was compared.", "properties": {"density": {"bar": "met", "least_change_taken_as_resolved": "12%"}, "Young's modulus": {"bar": "missed, with an error in a change of 21% (23% among films), against a bar of 11% and 64% for predicting no change", "least_change_taken_as_resolved": "26%"}, "refractive index": {"bar": "missed, with an error in a change of 4.1% among films, against a bar of 3.5% and 19% for predicting no change", "least_change_taken_as_resolved": "7%"}, "dielectric constant κ": {"bar": "missed, with an error in a change of 37% (45% among films), against a bar of 15% and 90% for predicting no change", "least_change_taken_as_resolved": "57%"}, "Tauc gap": {"bar": "missed, with an error in a change of 23%, against a bar of 9% and 39% for predicting no change", "least_change_taken_as_resolved": "26%"}, "mean bond length": {"bar": "missed, with an error in a change of 2.7% among films, against a bar of 2% and 22% for predicting no change", "least_change_taken_as_resolved": "4%"}, "mean coordination number": {"bar": "missed, with an error in a change of 13% (15% among films), against a bar of 10% and 69% for predicting no change", "least_change_taken_as_resolved": "17%"}}}, "atoms_in_the_cell": {"La": 6, "O": 65, "Si": 28}, "density_g_per_cm3": 3.056, "youngs_modulus_gpa": 77.741, "mean_coordination": 4.5, "mean_bond_length_angstrom": 1.848, "formation_energy_ev_per_atom": -3.115, "static_dielectric_constant": 5.822, "refractive_index": 1.58, "tauc_gap_ev": 6.45, "bulk_modulus_gpa": 52.635, "shear_modulus_gpa": 31.001, "electronic_dielectric_constant": 2.468, "hse06_gap_between_levels_at_gamma_ev": 6.289, "failures": [], "structure_from_the_learned_potential": {"cubic_cell_side_angstrom": 11.301, "positions_angstrom": {"La": [[5.136, 1.996, 7.337], [4.85, 7.81, 10.134], [7.092, 4.91, 7.194], [4.232, 0.133, 10.583], [2.759, 3.387, 2.236], [2.001, 11.269, 4.092]], "O": [[4.556, 5.838, 4.2], [6.369, 1.092, 5.077], [6.866, 2.515, 0.469], [10.016, 7.604, 0.637], [11.012, 0.87, 10.437], [4.159, 5.87, 6.751], [8.745, 0.63, 6.106], [9.99, 0.78, 2.122], [3.554, 5.432, 1.462], [4.315, 8.97, 6.102], [4.682, 3.984, 8.375], [8.417, 10.353, 1.0], [0.242, 5.524, 0.529], [8.653, 9.977, 9.545], [1.116, 0.02, 8.494], [3.862, 9.497, 8.676], [1.824, 2.067, 6.655], [2.052, 9.886, 2.338], [6.641, 6.295, 9.065], [4.811, 10.589, 4.084], [8.579, 1.63, 10.179], [3.478, 6.294, 9.267], [5.824, 8.184, 4.11], [9.094, 7.641, 4.038], [6.07, 1.211, 2.565], [0.113, 7.178, 2.723], [9.524, 7.528, 9.358], [3.73, 9.16, 0.359], [9.68, 5.137, 4.326], [6.209, 10.221, 10.686], [7.151, 5.946, 4.533], [0.068, 8.38, 5.047], [10.604, 3.455, 10.245], [10.135, 2.556, 4.02], [8.705, 6.336, 6.483], [1.343, 7.995, 0.544], [1.771, 10.631, 11.096], [3.08, 11.133, 6.695], [9.144, 3.372, 6.197], [7.615, 8.159, 11.096], [7.399, 2.36, 7.56], [1.605, 3.284, 0.343], [5.467, 3.835, 5.736], [3.297, 1.361, 8.752], [6.001, 6.445, 2.173], [8.397, 5.7, 11.002], [3.843, 1.657, 3.993], [0.467, 10.834, 5.716], [11.153, 9.526, 9.856], [5.441, 3.82, 2.183], [1.042, 1.771, 2.928], [6.815, 9.998, 5.728], [2.136, 4.496, 7.706], [5.919, 1.494, 9.544], [2.853, 4.092, 5.208], [4.227, 1.921, 0.892], [5.719, 5.321, 11.244], [1.758, 8.889, 6.986], [10.282, 9.605, 2.855], [7.286, 3.851, 9.614], [10.052, 1.876, 8.115], [0.337, 4.014, 5.708], [10.602, 3.307, 1.57], [8.18, 10.932, 3.668], [10.358, 9.201, 7.406]], "Si": [[3.241, 9.527, 7.207], [0.148, 3.904, 0.291], [8.722, 6.331, 4.9], [10.568, 8.213, 3.651], [10.082, 1.999, 9.749], [7.004, 5.3, 10.273], [2.22, 0.862, 7.687], [0.616, 10.92, 9.994], [1.753, 3.685, 6.373], [9.892, 9.061, 8.954], [5.117, 5.28, 1.452], [7.126, 2.309, 10.184], [7.625, 11.299, 5.135], [10.193, 3.793, 5.032], [10.79, 2.087, 2.611], [5.903, 6.629, 3.764], [4.281, 4.877, 5.464], [2.207, 9.344, 0.851], [0.304, 9.373, 6.335], [3.597, 5.163, 8.171], [5.444, 9.416, 5.043], [9.185, 10.716, 2.387], [8.922, 7.213, 10.842], [5.66, 2.348, 1.488], [7.722, 9.801, 10.915], [0.164, 7.035, 1.098], [8.85, 1.979, 7.022], [5.226, 0.882, 3.899]]}}, "structure_relaxed_by_dft": {"cubic_cell_side_angstrom": 11.306, "positions_angstrom": {"La": [[5.133, 1.992, 7.352], [4.864, 7.826, 10.134], [7.098, 4.909, 7.189], [4.225, 0.127, 10.583], [2.771, 3.363, 2.209], [2.003, 11.273, 4.11]], "O": [[4.56, 5.822, 4.192], [6.375, 1.088, 5.096], [6.881, 2.507, 0.464], [10.011, 7.61, 0.642], [11.032, 0.891, 10.444], [4.168, 5.864, 6.749], [8.757, 0.619, 6.118], [9.981, 0.788, 2.112], [3.549, 5.429, 1.471], [4.334, 8.975, 6.117], [4.699, 3.986, 8.385], [8.4, 10.368, 0.998], [0.238, 5.534, 0.539], [8.645, 9.978, 9.544], [1.121, 0.008, 8.501], [3.861, 9.513, 8.687], [1.821, 2.072, 6.662], [2.046, 9.903, 2.346], [6.646, 6.297, 9.069], [4.833, 10.587, 4.083], [8.587, 1.624, 10.172], [3.499, 6.308, 9.269], [5.832, 8.171, 4.118], [9.092, 7.65, 4.041], [6.093, 1.219, 2.581], [0.106, 7.194, 2.73], [9.529, 7.529, 9.371], [3.728, 9.164, 0.361], [9.692, 5.141, 4.325], [6.201, 10.22, 10.679], [7.156, 5.931, 4.521], [0.061, 8.419, 5.044], [10.595, 3.474, 10.245], [10.161, 2.561, 4.017], [8.703, 6.335, 6.476], [1.331, 8.012, 0.55], [1.767, 10.636, 11.107], [3.091, 11.145, 6.699], [9.135, 3.364, 6.186], [7.611, 8.165, 11.103], [7.407, 2.354, 7.58], [1.604, 3.289, 0.319], [5.463, 3.817, 5.736], [3.29, 1.364, 8.756], [6.001, 6.448, 2.162], [8.383, 5.703, 11.024], [3.85, 1.653, 4.0], [0.476, 10.864, 5.747], [11.141, 9.541, 9.876], [5.451, 3.821, 2.177], [1.049, 1.76, 2.911], [6.831, 9.992, 5.739], [2.15, 4.498, 7.716], [5.917, 1.485, 9.555], [2.847, 4.088, 5.21], [4.252, 1.9, 0.898], [5.71, 5.314, 11.242], [1.766, 8.899, 6.982], [10.273, 9.614, 2.839], [7.288, 3.85, 9.616], [10.065, 1.885, 8.114], [0.326, 4.023, 5.734], [10.617, 3.31, 1.565], [8.18, 10.937, 3.671], [10.37, 9.209, 7.417]], "Si": [[3.249, 9.537, 7.209], [0.147, 3.916, 0.281], [8.723, 6.33, 4.89], [10.563, 8.232, 3.653], [10.091, 2.009, 9.75], [6.999, 5.297, 10.277], [2.211, 0.862, 7.689], [0.612, 10.93, 10.004], [1.751, 3.691, 6.381], [9.892, 9.064, 8.961], [5.115, 5.28, 1.447], [7.134, 2.306, 10.178], [7.635, 11.298, 5.143], [10.197, 3.795, 5.035], [10.797, 2.085, 2.603], [5.905, 6.618, 3.757], [4.28, 4.867, 5.461], [2.204, 9.354, 0.858], [0.306, 9.391, 6.346], [3.612, 5.166, 8.178], [5.46, 9.41, 5.048], [9.175, 10.728, 2.38], [8.917, 7.214, 10.852], [5.684, 2.346, 1.494], [7.717, 9.809, 10.917], [0.156, 7.047, 1.104], [8.855, 1.977, 7.027], [5.238, 0.879, 3.909]]}}, "run_times": ["melt and quench on the learned potential PET-MAD-S 1.6 (with VASP's single points, to correct its pressure), 6 runs (96 to 104 atoms): 3,174 to 5,737 s each on 4 vCPUs (AMD EPYC, Intel Xeon).", "r²SCAN+rVV10 relaxation in VASP, 6 runs (96 to 104 atoms): 253 to 920 s each on 16 vCPUs (AMD EPYC).", "r²SCAN response to a field in VASP, 4 runs (96 to 104 atoms): 1,295 to 2,227 s each on 16 vCPUs (AMD EPYC).", "r²SCAN response to a field in VASP (again, by damped steps, as the Born charges had missed their sum rule), 2 runs (99 atoms): 2,414 to 3,061 s each on 16 vCPUs (AMD EPYC).", "r²SCAN+rVV10 force constants in VASP, 4 runs (96 to 104 atoms): 592 to 886 s each on 16 vCPUs (AMD EPYC).", "r²SCAN+rVV10 elastic constants in VASP, 6 runs (96 to 104 atoms): 725 to 1,534 s each on 16 vCPUs (AMD EPYC, Intel Xeon).", "HSE06 levels in VASP, 4 runs (96 to 104 atoms): 158 to 246 s each on 16 vCPUs (AMD EPYC, Intel Xeon).", "r²SCAN optical spectrum in VASP, 4 runs (96 to 104 atoms): 501 to 967 s each on 16 vCPUs (AMD EPYC)."]}